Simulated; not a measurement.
{"series": "The (120) twin boundary in monoclinic crystals", "what_changes": "the crystal", "about": "These values are gathered from the members' own records, and the series may have further members that aren't given here. A pair of members is compared in the methods that have both. The methods disagree on it if two put it in opposite orders, each by more than any stated margin, and it's otherwise too close to tell if one is within that margin. Signs are counted likewise. A percentage is null where the mean size is within the margin. Agreement between methods doesn't show that they're right.", "quantities": [{"quantity": "the boundary's energy, in J/m²", "methods_and_checks": ["DFT at 0 K in the DFT code, on the lowest form that a search with potentials found, but for any that was set aside. r²SCAN relaxed it, and HSE06 and PBEsol are single points, scaled to their own bulk volumes. The boundary has the crystal's own composition. The parted faces keep the boundary's repeat, with no larger reconstruction, and may keep part of the boundary. A larger repeat or a further search may find a weaker cut. Too few measurements could be compared to pass or fail our energies of oxides' boundaries. The mean error of r²SCAN was 0.83 J/m² for 2 loosely measured polycrystals, MgO and Al₂O₃ (45% of their size). Two or three ordered boundaries stood for each."], "members": [{"member": "HfO2", "note": "Few or none of the search's random starts led straight to this form, so a lower one may well exist.", "r²SCAN": 1.531, "HSE06": 1.538, "PBEsol": 1.441}, {"member": "ZrO2", "r²SCAN": 1.52, "HSE06": 1.524, "PBEsol": 1.449}], "agreement": {"margin": 0.02, "all methods": {"on_each_member's_sign": {"agree": 2, "disagree": 0}, "on_each_pair's_order": {"agree": 0, "disagree": 0, "too_close_to_tell": 1}}, "HSE06 against r²SCAN": {"on_each_member's_sign": {"agree": 2, "disagree": 0}, "on_each_pair's_order": {"agree": 0, "disagree": 0, "too_close_to_tell": 1}, "mean_difference": 0.0055, "mean_absolute_difference_as_percent_of_the_mean_size": 0.4, "mean_absolute_difference_in_changes_between_members_as_percent_of_their_mean_size": null}, "PBEsol against r²SCAN": {"on_each_member's_sign": {"agree": 2, "disagree": 0}, "on_each_pair's_order": {"agree": 0, "disagree": 0, "too_close_to_tell": 1}, "mean_difference": -0.0805, "mean_absolute_difference_as_percent_of_the_mean_size": 5.3, "mean_absolute_difference_in_changes_between_members_as_percent_of_their_mean_size": null}}}, {"quantity": "the work of separation, in J/m²", "methods_and_checks": ["DFT at 0 K in the DFT code, on the lowest form that a search with potentials found, but for any that was set aside. r²SCAN relaxed it, and HSE06 and PBEsol are single points, scaled to their own bulk volumes. The boundary has the crystal's own composition. The parted faces keep the boundary's repeat, with no larger reconstruction, and may keep part of the boundary. A larger repeat or a further search may find a weaker cut. Too few measurements could be compared to pass or fail our energies of oxides' boundaries. The mean error of r²SCAN was 0.83 J/m² for 2 loosely measured polycrystals, MgO and Al₂O₃ (45% of their size). Two or three ordered boundaries stood for each."], "members": [{"member": "HfO2", "note": "Few or none of the search's random starts led straight to this form, so a lower one may well exist.", "r²SCAN": 1.97, "HSE06": 1.7, "PBEsol": 1.8}, {"member": "ZrO2", "r²SCAN": 2.1, "HSE06": 1.86, "PBEsol": 1.98}], "agreement": {"margin": 0.04, "all methods": {"on_each_member's_sign": {"agree": 2, "disagree": 0}, "on_each_pair's_order": {"agree": 1, "disagree": 0}}, "HSE06 against r²SCAN": {"on_each_member's_sign": {"agree": 2, "disagree": 0}, "on_each_pair's_order": {"agree": 1, "disagree": 0}, "mean_difference": -0.255, "mean_absolute_difference_as_percent_of_the_mean_size": 12.5, "mean_absolute_difference_in_changes_between_members_as_percent_of_their_mean_size": 23.1}, "PBEsol against r²SCAN": {"on_each_member's_sign": {"agree": 2, "disagree": 0}, "on_each_pair's_order": {"agree": 1, "disagree": 0}, "mean_difference": -0.145, "mean_absolute_difference_as_percent_of_the_mean_size": 7.1, "mean_absolute_difference_in_changes_between_members_as_percent_of_their_mean_size": 38.5}}}, {"quantity": "the excess volume, in Å³/Å²", "methods_and_checks": ["DFT at 0 K in the DFT code, on the lowest form that a search with potentials found, but for any that was set aside. r²SCAN relaxed it, and HSE06 and PBEsol are single points, scaled to their own bulk volumes. The boundary has the crystal's own composition. The parted faces keep the boundary's repeat, with no larger reconstruction, and may keep part of the boundary. A larger repeat or a further search may find a weaker cut. Too few measurements could be compared to pass or fail our energies of oxides' boundaries. The mean error of r²SCAN was 0.83 J/m² for 2 loosely measured polycrystals, MgO and Al₂O₃ (45% of their size). Two or three ordered boundaries stood for each."], "members": [{"member": "HfO2", "note": "Few or none of the search's random starts led straight to this form, so a lower one may well exist.", "r²SCAN": 0.02}, {"member": "ZrO2", "r²SCAN": 0.25}]}]}